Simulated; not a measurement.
{"series": "Wet etching by HF, with 3 further water molecules: Si–NHSiH₃, with NH₂ or OH on the centre", "what_changes": "the number of OH groups on the centre", "about": "These values are gathered from the members' own records, and the series may have further members that aren't given here. A pair of members is compared in the methods that have both. The methods disagree on it if two put it in opposite orders, each by more than any stated margin, and it's otherwise too close to tell if one is within that margin. Signs are counted likewise. A percentage is null where the mean size is within the margin. Agreement between methods doesn't show that they're right.", "quantities": [{"quantity": "the free-energy barrier at 25 °C, in kJ/mol, as the largest rise from the separate reactants, their complex or an intermediate", "methods_and_checks": ["Each cluster is a free molecule, whose name gives the bond that breaks after a dash, or as atoms 1 and 2 of its SMILES, and one step's rate isn't a film's etch rate. The functionals' values are def2-TZVPD single points by PySCF 2.15.1, in SMD water unless another continuum is named, on B3LYP-D4's structures, which a learned potential proposed, and with B3LYP-D4's vibrations. Any CCSD(T) is Psi4 1.11's DLPNO, with MP2's correction to the basis limit and ωB97M-V's solvation. The separate reactants are the cluster alone, and the etchant with its waters, each at 1 mol/L but for water, which is pure. Every method's barrier is along the path whose top is the lowest found by ωB97M-V, though it may start from a minimum beside that path, and every method's highest free energy is on that same path, which needn't be the lowest by the other methods. These calculations missed their check against measurements. ωB97M-V's barriers are 13 kJ/mol (17%) off on average for molecules in water, and order 49 of 53 clearly different pairs rightly, but its differences are about as far off as the measured ones are large. Against films' etch rates it's 27 kJ/mol (30%) off for Si, Ge and their compounds, and 44 (54%) too low for metals' oxides. It orders only 24 of 35 clear pairs of films rightly, and wrongly makes nitride faster than silica in dilute HF, and Ge slower than Si in H₂O₂."]}, {"quantity": "the path's highest free energy above the separate reactants at 25 °C, in kJ/mol", "methods_and_checks": ["Each cluster is a free molecule, whose name gives the bond that breaks after a dash, or as atoms 1 and 2 of its SMILES, and one step's rate isn't a film's etch rate. The functionals' values are def2-TZVPD single points by PySCF 2.15.1, in SMD water unless another continuum is named, on B3LYP-D4's structures, which a learned potential proposed, and with B3LYP-D4's vibrations. Any CCSD(T) is Psi4 1.11's DLPNO, with MP2's correction to the basis limit and ωB97M-V's solvation. The separate reactants are the cluster alone, and the etchant with its waters, each at 1 mol/L but for water, which is pure. Every method's barrier is along the path whose top is the lowest found by ωB97M-V, though it may start from a minimum beside that path, and every method's highest free energy is on that same path, which needn't be the lowest by the other methods. These calculations missed their check against measurements. ωB97M-V's barriers are 13 kJ/mol (17%) off on average for molecules in water, and order 49 of 53 clearly different pairs rightly, but its differences are about as far off as the measured ones are large. Against films' etch rates it's 27 kJ/mol (30%) off for Si, Ge and their compounds, and 44 (54%) too low for metals' oxides. It orders only 24 of 35 clear pairs of films rightly, and wrongly makes nitride faster than silica in dilute HF, and Ge slower than Si in H₂O₂."], "members": [{"member": "Si(NH₂)₃–NHSiH₃", "ωB97M-V": 12.2, "PBE0-D3(BJ)": 12.6, "r²SCAN-D4": 5.3, "LC-ωPBE-D3(BJ)": 8.5, "CCSD(T)": 17.4, "ωB97M-V in C-PCM": 23.1}, {"member": "Si(NH₂)₂(OH)–NHSiH₃", "ωB97M-V": 17.2, "PBE0-D3(BJ)": 22.1, "r²SCAN-D4": 14.7, "LC-ωPBE-D3(BJ)": 17.2, "CCSD(T)": 26.9, "ωB97M-V in C-PCM": 22.6}, {"member": "Si(NH₂)(OH)₂–NHSiH₃", "ωB97M-V": 15.7, "PBE0-D3(BJ)": 20.6, "r²SCAN-D4": 11.5, "LC-ωPBE-D3(BJ)": 18.7, "CCSD(T)": 23.2, "ωB97M-V in C-PCM": 20.9}, {"member": "Si(OH)₃–NHSiH₃", "ωB97M-V": 46.3, "PBE0-D3(BJ)": 49.4, "r²SCAN-D4": 39.7, "LC-ωPBE-D3(BJ)": 49.3, "CCSD(T)": 53.7, "ωB97M-V in C-PCM": 48.4}], "agreement": {"margin": 4.0, "all methods": {"on_each_member's_sign": {"agree": 4, "disagree": 0}, "on_each_pair's_order": {"agree": 3, "disagree": 0, "too_close_to_tell": 3}}, "PBE0-D3(BJ) against ωB97M-V": {"on_each_member's_sign": {"agree": 4, "disagree": 0}, "on_each_pair's_order": {"agree": 4, "disagree": 0, "too_close_to_tell": 2}, "mean_difference": 3.33, "mean_absolute_difference_as_percent_of_the_mean_size": 14.6, "mean_absolute_difference_in_changes_between_members_as_percent_of_their_mean_size": 14.7}, "r²SCAN-D4 against ωB97M-V": {"on_each_member's_sign": {"agree": 4, "disagree": 0}, "on_each_pair's_order": {"agree": 4, "disagree": 0, "too_close_to_tell": 2}, "mean_difference": -5.05, "mean_absolute_difference_as_percent_of_the_mean_size": 22.1, "mean_absolute_difference_in_changes_between_members_as_percent_of_their_mean_size": 15.0}, "LC-ωPBE-D3(BJ) against ωB97M-V": {"on_each_member's_sign": {"agree": 4, "disagree": 0}, "on_each_pair's_order": {"agree": 4, "disagree": 0, "too_close_to_tell": 2}, "mean_difference": 0.575, "mean_absolute_difference_as_percent_of_the_mean_size": 10.6, "mean_absolute_difference_in_changes_between_members_as_percent_of_their_mean_size": 22.3}, "CCSD(T) against ωB97M-V": {"on_each_member's_sign": {"agree": 4, "disagree": 0}, "on_each_pair's_order": {"agree": 4, "disagree": 0, "too_close_to_tell": 2}, "mean_difference": 7.45, "mean_absolute_difference_as_percent_of_the_mean_size": 32.6, "mean_absolute_difference_in_changes_between_members_as_percent_of_their_mean_size": 13.1}, "ωB97M-V in C-PCM against ωB97M-V": {"on_each_member's_sign": {"agree": 4, "disagree": 0}, "on_each_pair's_order": {"agree": 3, "disagree": 0, "too_close_to_tell": 3}, "mean_difference": 5.9, "mean_absolute_difference_as_percent_of_the_mean_size": 25.8, "mean_absolute_difference_in_changes_between_members_as_percent_of_their_mean_size": 25.6}}}, {"quantity": "the free energy of the whole reaction with the neutral reagent, between separate molecules with no explicit water at 25 °C, in kJ/mol", "methods_and_checks": ["Each cluster is a free molecule, whose name gives the bond that breaks after a dash, or as atoms 1 and 2 of its SMILES, and one step's rate isn't a film's etch rate. The functionals' values are def2-TZVPD single points by PySCF 2.15.1, in SMD water unless another continuum is named, on B3LYP-D4's structures, which a learned potential proposed, and with B3LYP-D4's vibrations. Any CCSD(T) is Psi4 1.11's DLPNO, with MP2's correction to the basis limit and ωB97M-V's solvation. The separate reactants are the cluster alone, and the etchant with its waters, each at 1 mol/L but for water, which is pure.", "Against eight measured equilibria, ωB97M-V's net reactions are 28 kJ/mol (109%) too favourable for the four in which HF replaces a borate's OH, and 6 (47%) off on average for the rest.", "Against the NBS tables (Wagman et al., J. Phys. Chem. Ref. Data 11, Suppl. 2, 1982), ωB97M-V in SMD hydrates a lone HF 14 kJ/mol (43%) too weakly, and a water 4 kJ/mol (16%) too strongly, which by itself makes the side with HF too high."], "members": [{"member": "Si(NH₂)₃–NHSiH₃", "ωB97M-V": -86.1, "PBE0-D3(BJ)": -81.1, "r²SCAN-D4": -89.2, "LC-ωPBE-D3(BJ)": -81.9, "CCSD(T)": -83.0, "ωB97M-V in C-PCM": -86.6}, {"member": "Si(NH₂)₂(OH)–NHSiH₃", "ωB97M-V": -82.7, "PBE0-D3(BJ)": -78.6, "r²SCAN-D4": -87.0, "LC-ωPBE-D3(BJ)": -78.6, "CCSD(T)": -80.7, "ωB97M-V in C-PCM": -83.0}, {"member": "Si(NH₂)(OH)₂–NHSiH₃", "ωB97M-V": -77.0, "PBE0-D3(BJ)": -72.2, "r²SCAN-D4": -81.1, "LC-ωPBE-D3(BJ)": -72.1, "CCSD(T)": -75.2, "ωB97M-V in C-PCM": -79.0}, {"member": "Si(OH)₃–NHSiH₃", "ωB97M-V": -71.6, "PBE0-D3(BJ)": -68.0, "r²SCAN-D4": -76.7, "LC-ωPBE-D3(BJ)": -66.6, "CCSD(T)": -71.5, "ωB97M-V in C-PCM": -73.3}], "agreement": {"margin": 4.0, "all methods": {"on_each_member's_sign": {"agree": 4, "disagree": 0}, "on_each_pair's_order": {"agree": 3, "disagree": 0, "too_close_to_tell": 3}}, "PBE0-D3(BJ) against ωB97M-V": {"on_each_member's_sign": {"agree": 4, "disagree": 0}, "on_each_pair's_order": {"agree": 5, "disagree": 0, "too_close_to_tell": 1}, "mean_difference": 4.38, "mean_absolute_difference_as_percent_of_the_mean_size": 5.5, "mean_absolute_difference_in_changes_between_members_as_percent_of_their_mean_size": 10.0}, "r²SCAN-D4 against ωB97M-V": {"on_each_member's_sign": {"agree": 4, "disagree": 0}, "on_each_pair's_order": {"agree": 5, "disagree": 0, "too_close_to_tell": 1}, "mean_difference": -4.15, "mean_absolute_difference_as_percent_of_the_mean_size": 5.2, "mean_absolute_difference_in_changes_between_members_as_percent_of_their_mean_size": 12.6}, "LC-ωPBE-D3(BJ) against ωB97M-V": {"on_each_member's_sign": {"agree": 4, "disagree": 0}, "on_each_pair's_order": {"agree": 5, "disagree": 0, "too_close_to_tell": 1}, "mean_difference": 4.55, "mean_absolute_difference_as_percent_of_the_mean_size": 5.7, "mean_absolute_difference_in_changes_between_members_as_percent_of_their_mean_size": 6.9}, "CCSD(T) against ωB97M-V": {"on_each_member's_sign": {"agree": 4, "disagree": 0}, "on_each_pair's_order": {"agree": 4, "disagree": 0, "too_close_to_tell": 2}, "mean_difference": 1.75, "mean_absolute_difference_as_percent_of_the_mean_size": 2.2, "mean_absolute_difference_in_changes_between_members_as_percent_of_their_mean_size": 18.7}, "ωB97M-V in C-PCM against ωB97M-V": {"on_each_member's_sign": {"agree": 4, "disagree": 0}, "on_each_pair's_order": {"agree": 4, "disagree": 0, "too_close_to_tell": 2}, "mean_difference": -1.12, "mean_absolute_difference_as_percent_of_the_mean_size": 1.4, "mean_absolute_difference_in_changes_between_members_as_percent_of_their_mean_size": 12.8}}}]}